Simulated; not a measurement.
{"formula": "La2AuAl6Ge4", "space_group": "R-3m", "property": "electric field gradients and quadrupole couplings", "method": {"name": "r²SCAN", "program": "dft", "known_error": "These runs use's own PAW data, which differ from the ground state's."}, "notes": ["The gradients are for atoms at rest. Vzz is the tensor's principal value of largest size. A coupling is the size of eQVzz/h, for the isotope's tabulated quadrupole moment Q (Stone, IAEA, INDC(NDS)-0833, 2021). A site's number counts its element's sites in the structure's order.", "Spin–orbit coupling is left out, which can move the gradients at and beside Au. In our tests it moved some heavy elements' by next to nothing, and Bi's in Bi₂Se₃ by over half."], "caution": "Some of these results are doubtful; see the notes after them.", "structure": {"cell": {"a": 4.259, "c": 53.244}, "sites": [["La", "6c", 0, 0, 0.4329], ["Au", "3a", 0, 0, 0], ["Al", "6c", 0, 0, 0.0485], ["Al", "6c", 0, 0, 0.1845], ["Al", "6c", 0, 0, 0.3188], ["Ge", "6c", 0, 0, 0.1362], ["Ge", "6c", 0, 0, 0.2693]], "relaxed_in": "r²SCAN", "starting_structure": "a guess, made by putting other elements into another crystal's structure, and relaxing or resizing it with learned potentials"}, "values": {"sites": {"La": {"Vzz_1e21_V_per_m2": null}, "Au": {"Vzz_1e21_V_per_m2": 5.98, "asymmetry": 0.0, "Vzz_axis": "along c (towards a neighbouring Al)", "isotope": "197Au", "quadrupole_coupling_size_MHz": 79.1, "highest_NQR_line_MHz": 39.6}, "Al1": {"Vzz_1e21_V_per_m2": -1.69, "asymmetry": 0.0, "isotope": "27Al", "quadrupole_coupling_size_MHz": 5.98, "highest_NQR_line_MHz": 1.8}, "Al2": {"Vzz_1e21_V_per_m2": -0.38, "asymmetry": 0.0, "isotope": "27Al", "quadrupole_coupling_size_MHz": 1.34, "highest_NQR_line_MHz": 0.402}, "Al3": {"Vzz_1e21_V_per_m2": 1.76, "asymmetry": 0.0, "isotope": "27Al", "quadrupole_coupling_size_MHz": 6.24, "highest_NQR_line_MHz": 1.87}, "Ge1": {"Vzz_1e21_V_per_m2": -2.33, "asymmetry": 0.0, "isotope": "73Ge", "quadrupole_coupling_size_MHz": 11.1, "highest_NQR_line_MHz": 1.84}, "Ge2": {"Vzz_1e21_V_per_m2": -3.57, "asymmetry": 0.0, "isotope": "73Ge", "quadrupole_coupling_size_MHz": 16.9, "highest_NQR_line_MHz": 2.82}}}, "ground_state": {"method": "r²SCAN", "program": "dft", "energy_above_hull_meV_per_atom": 0, "magnetic_order": "none"}, "notes_on_the_results": {"notes": ["In 10²¹ V/m², Vzz comes out as +0.12 (asymmetry 0.00) at La. That isn't given as a value, since it changes much with the k-points.", "By Löwdin's projections in the DFT code, Au's d orbitals hold 9.46 electrons, and dxy + dx²−y² − (dxz + dyz)/2 − dz² is +0.01, with z along the axis of Vzz. These counts move charge from anions to cations, so they compare only between sites with like neighbours, and to about 0.03 electron. A positive imbalance makes Vzz more positive, but uneven p orbitals, which aren't counted, often outweigh it.", "The gradient at Au is less sure than the known error says. Those of linear gold(I) were 11 to 38% too small, and those of square-planar gold(III) up to 1.9 mm/s off, most of all where the measured one is near zero.", "At Al1, Al2, Al3, Ge1 and Ge2, a coarser mesh of k-points may change the gradient by up to a quarter, or by 0.04 × 10²¹ V/m² where it is small."]}, "run_times": {"this_property": ["r²SCAN single point with electric field gradients (13 atoms, 675 k-points): 43 s on 4 vCPUs (Intel Xeon).", "r²SCAN single point with electric field gradients on a coarser k-mesh as a check (13 atoms, 361 k-points): 26 s on 4 vCPUs (Intel Xeon).", "r²SCAN single point (13 atoms, 361 k-points): 28 s on 4 vCPUs (AMD EPYC).", "Together these used 6.5 vCPU-minutes."]}}